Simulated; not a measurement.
{"formula": "NbSeS", "space_group": "P6_3mc", "property": "band gap and magnetic moments under pressure", "method": {"name": "r²SCAN+rVV10, from cells of slightly less and more volume with the shape and atoms relaxed, at 0 K", "program": "dft", "known_error": "In our tests of r²SCAN on nine mostly stiff crystals without moments, the gap's dE/d ln V was on average 1.0 eV from the measured one and its dE/dP 7 meV per GPa, though a soft crystal's error per GPa can be many times that, and those tests say nothing of a magnet's slopes."}, "notes": ["Its molecules, chains or layers are only weakly bound to one another, so the modulus, and any slope per GPa, is rough.", "The remaining notes are on the crystal's structure and ground state.", "r²SCAN+rVV10 can choose the wrong magnetic order, or give one to a crystal that really has none."], "caution": "Some of these results are doubtful; see the notes after them.", "structure": {"cell": {"a": 3.404, "c": 12.483}, "sites": [["Nb", "2a", 0, 0, 0], ["Se", "2b", "1/3", "2/3", 0.1375], ["S", "2b", "1/3", "2/3", 0.8793]], "relaxed_in": "r²SCAN+rVV10", "starting_structure": "a calculated one from the Open Quantum Materials Database"}, "values": {"gap_slope_with_pressure_meV_per_GPa": -27.7, "gap_slope_with_log_volume_eV": 0.97, "least_direct_gap_slope_with_log_volume_eV": 0.46, "log_moment_slope_with_log_volume": 0.9, "hydrostatic_bulk_modulus_GPa": 35.1}, "ground_state": {"method": "r²SCAN+rVV10", "program": "dft", "energy_above_hull_meV_per_atom": 10, "band_gap_eV": 0.21, "magnetic_order": "antiferromagnetic"}, "notes_on_the_results": {"notes": ["With 1% less and more volume (steps of 0.01 in ln V), and the shape and atoms relaxed, in the same magnetic order, the pressure changes by +0.37 and −0.33 GPa, which is a bulk modulus of 35.1 GPa. Each 1% of volume changes a by 0.12% and c by 0.76%.", "The r²SCAN+rVV10 gap changes by −11 meV when squeezed and by +9 meV when stretched, so dE/d ln V is 0.97 eV and dE/dP is −27.7 meV per GPa.", "The least direct gap changes by −5 meV when squeezed and by +5 meV when stretched, so its dE/d ln V is 0.46 eV and its dE/dP is −13.3 meV per GPa.", "The integral of the spin density's size, which is 0.23 μB per atom, changes by −0.94% when squeezed and by +0.87% when stretched, so d ln m/d ln V is 0.90.", "A slope of under 1 eV in the volume is within the method's error, so even its sign is unsure.", "The remaining notes are on the crystal's structure and ground state.", "In its magnetic order, a distortion shifts atoms by up to 0.02 Å, which is averaged out in the structure that is given.", "Calculated moments can open a gap as narrow as this crystal's in one that is really a metal, as r²SCAN's do in TaSe₂, though a real gap may also be wider."]}, "run_times": {"this_property": ["r²SCAN+rVV10 relaxation in a fixed cell, 6 runs (24 atoms, 108 k-points, spin-polarised): from 54 s (1 step) to 3.4 min (5 steps) on 16 vCPUs (Intel Xeon), summing to 11 min.", "r²SCAN+rVV10 single point with band energies, 3 runs (24 atoms, 108 k-points, bands at 91 k-points, spin-polarised): 2.1 to 2.4 min each on 16 vCPUs (Intel Xeon), summing to 6.8 min.", "Together these used 4.8 vCPU-hours."]}}